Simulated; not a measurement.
{"formula": "MgP2", "space_group": "Cmce", "property": "band gap under pressure", "method": {"name": "r²SCAN, from cells of slightly less and more volume with the shape and atoms relaxed, at 0 K", "program": "dft", "known_error": "In our tests of r²SCAN on nine mostly stiff crystals without moments, the gap's dE/d ln V was on average 1.0 eV from the measured one and its dE/dP 7 meV per GPa, though a soft crystal's error per GPa can be many times that."}, "caution": "The crystal's structure or ground state is in some doubt; see the notes after the results.", "values": {"gap_slope_with_pressure_meV_per_GPa": 21.0, "gap_slope_with_log_volume_eV": -1.41, "least_direct_gap_slope_with_log_volume_eV": -1.41, "hydrostatic_bulk_modulus_GPa": 67.2}, "structure": {"cell": {"a": 7.445, "b": 8.331, "c": 10.891}, "sites": [["Mg", "4a", 0, 0, 0], ["Mg", "8f", 0, 0.1859, 0.357], ["P", "8f", 0, 0.2212, 0.6141], ["P", "16g", 0.2303, 0.0632, 0.6501]], "relaxed_in": "r²SCAN", "starting_structure": "a guess, made by putting other elements into another crystal's structure, and relaxing or resizing it with learned potentials"}, "ground_state": {"method": "r²SCAN", "program": "dft", "energy_above_hull_meV_per_atom": 66, "band_gap_eV": 0.98, "magnetic_order": "none"}, "notes_on_the_results": {"notes": ["With 2% less and more volume (steps of 0.02 in ln V), and the shape and atoms relaxed, the pressure changes by +1.40 and −1.29 GPa, which is a bulk modulus of 67.2 GPa. Each 1% of volume changes a by 0.27%, b by 0.42% and c by 0.30%.", "The r²SCAN gap changes by +28 meV when squeezed and by −28 meV when stretched, so dE/d ln V is −1.41 eV and dE/dP is 21.0 meV per GPa.", "The gap stays direct, so the least direct gap has nearly the same slope.", "The remaining notes are on the crystal's structure and ground state.", "Another structure of this formula, one built by analogy with a form of ZnP₂, in space group P4_32_12, lies 5 meV per atom below the crystal.", "At its size, the gap in r²SCAN is typically 20 to 40% too narrow, by our tests, and can be under half the real one."]}, "run_times": {"this_property": ["r²SCAN relaxation in a fixed cell, 6 runs (18 atoms, 144 k-points): from 9 s (1 step) to 16 s (4 steps) on 16 vCPUs (AMD EPYC), summing to 78 s.", "r²SCAN single point with band energies, 3 runs (18 atoms): from 7 s (72 k-points, bands at 46 k-points) to 9 s (32 k-points, bands at 46 k-points) on 16 vCPUs (AMD EPYC), summing to 24 s.", "Together these used 27 vCPU-minutes."]}}